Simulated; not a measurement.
{"formula": "Sr2CuZn4Ga3", "space_group": "P-4m2", "property": "electric field gradients and quadrupole couplings", "method": {"name": "r²SCAN", "program": "dft", "known_error": "In our tests on 74 crystals, 83 quadrupole couplings of various elements lay typically 10% from the measured ones, and within 25% four times in five, though small ones can be far off."}, "notes": ["The gradients are for atoms at rest. Vzz is the tensor's principal value of largest size. A coupling is the size of eQVzz/h, for the isotope's tabulated quadrupole moment Q (Stone, IAEA, INDC(NDS)-0833, 2021). A site's number counts its element's sites in the structure's order."], "values": {"sites": {"Sr": {"Vzz_1e21_V_per_m2": 1.37, "asymmetry": 0.77, "isotope": "87Sr", "quadrupole_coupling_size_MHz": 10.1, "highest_NQR_line_MHz": 1.6}, "Cu": {"Vzz_1e21_V_per_m2": 3.92, "asymmetry": 0.0, "Vzz_axis": "along c", "isotope": "63Cu", "quadrupole_coupling_size_MHz": 20.9, "highest_NQR_line_MHz": 10.4}, "Zn1": {"Vzz_1e21_V_per_m2": -2.04, "asymmetry": 0.0, "isotope": "67Zn", "quadrupole_coupling_size_MHz": 6.01, "highest_NQR_line_MHz": 1.8}, "Zn2": {"Vzz_1e21_V_per_m2": -1.54, "asymmetry": 0.0, "isotope": "67Zn", "quadrupole_coupling_size_MHz": 4.54, "highest_NQR_line_MHz": 1.36}, "Zn3": {"Vzz_1e21_V_per_m2": 2.51, "asymmetry": 0.63, "isotope": "67Zn", "quadrupole_coupling_size_MHz": 7.42, "highest_NQR_line_MHz": 2.09}, "Ga1": {"Vzz_1e21_V_per_m2": -1.6, "asymmetry": 0.0, "isotope": "69Ga", "quadrupole_coupling_size_MHz": 6.63, "highest_NQR_line_MHz": 3.31}, "Ga2": {"Vzz_1e21_V_per_m2": 1.74, "asymmetry": 0.13, "isotope": "69Ga", "quadrupole_coupling_size_MHz": 7.19, "highest_NQR_line_MHz": 3.61}}}, "structure": {"cell": {"a": 4.361, "c": 10.41}, "sites": [["Sr", "2g", 0, 0.5, 0.247], ["Cu", "1a", 0, 0, 0], ["Zn", "1c", 0.5, 0.5, 0.5], ["Zn", "1d", 0, 0, 0.5], ["Zn", "2g", 0, 0.5, 0.8804], ["Ga", "1b", 0.5, 0.5, 0], ["Ga", "2g", 0, 0.5, 0.6337]], "relaxed_in": "r²SCAN", "starting_structure": "a calculated one from the Alexandria database"}, "ground_state": {"method": "r²SCAN", "program": "dft", "energy_above_hull_meV_per_atom": 54, "magnetic_order": "none"}, "notes_on_the_results": {"notes": ["By Löwdin's projections, Cu's d orbitals hold 9.80 electrons, and dxy + dx²−y² − (dxz + dyz)/2 − dz² is −0.01, with z along the axis of Vzz. These counts move charge from anions to cations, so they compare only between sites with like neighbours, and to about 0.03 electron. A positive imbalance makes Vzz more positive, but uneven p orbitals, which aren't counted, often outweigh it.", "At Sr, Zn1, Zn2, Zn3, Ga1 and Ga2, a coarser mesh of k-points may change the gradient by up to a quarter, or by 0.04 × 10²¹ V/m² where it is small."]}, "run_times": {"this_property": ["r²SCAN single point with electric field gradients, 2 runs (10 atoms): 14 s (968 k-points) and 37 s (1,960 k-points) on 16 vCPUs (AMD EPYC).", "r²SCAN single point (10 atoms, 432 k-points): 45 s on 4 vCPUs (AMD EPYC).", "Together these used 17 vCPU-minutes."]}}